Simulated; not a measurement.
{"property": "migration barrier of a dopant or an impurity", "host": "Al", "host_structure": "fcc", "guest": "F", "defect": "interstitial F", "definition": "The highest point of the lowest path that was found on which the guest can travel without end in at least one direction, counted from the defect's lowest form (a form is a relaxed local minimum). As for diffusion in equilibrium, the path needn't pass through that form, though a guest that starts there has to get out of it first. The guest may take a host atom's site while that atom stays beside it (within 3.3 Å for the lowest form, unless the path has a lower one, and about 4.7 Å on the way). It leaves out the energy to form the defect, and any trapping at others.", "method": "Plane-wave PAW DFT in our DFT code, on the host's r²SCAN lattice, with the supercell fixed and all atoms free. Forms were relaxed from many starts and joined by climbing-image elastic bands, in r²SCAN at 420 eV, in 108 sites with 3×3×3 k-points. In all it took 8 relaxations and 6 bands in r²SCAN. r²SCAN's barrier is from single points on the deciding structures, at 520 eV with 6×6×6 k-points. It has no spin polarisation. There is no zero-point, thermal, spin–orbit or added dispersion term.", "known_errors": "r²SCAN missed 13 measured barriers of H, C, N and O in elemental metals by 0.18 eV on average (at worst 0.60 too high). No compound was checked. The search can miss a lower form or path. A second one, with other random starts and twice the effort, moved 3 of 97 barriers by over 0.1 eV. VASP, on the same structures, came within 0.02 eV of 18 r²SCAN barriers of closed-shell defects in hosts with a gap, on average, and 0.11 at worst.", "migration_barrier_eV": {"r2SCAN": 0.56}, "r2SCAN_barrier_is_for_travel": "in all three dimensions", "directions": {"about": "These are r²SCAN's as relaxed, and those by extent count from form A. Directions and planes are in the conventional cell, and stand for their equivalents, which together may span more dimensions than one path does. All but the lowest had a lighter search, and so are upper bounds.", "r2SCAN_barriers_by_extent_of_travel_eV": {"in all three dimensions": 0.56}}, "path": {"about": "Structures and energies here are r²SCAN's as relaxed, before the final single points, and energies count from form A. A letter stands for all of a form's copies by symmetry, and a hop may be taken either way. Up to five of the lowest forms are listed, with those on the path. Other atoms than those named may lie well off their sites.", "forms": {"A": {"r2SCAN_energy_eV": 0.0, "is": "F between the sites. Nearest to the guest are 4 Al at 2.00 Å."}}, "hops": [{"hop": 1, "between": ["A", "A"], "largest_moves": "F by 2.0 Å", "r2SCAN_energies_along_it_eV": [0.0, 0.21, 0.56, 0.44, 0.2, 0.0], "is_the_highest": true}], "a_sequence_of_hops_that_repeats": [1], "at_the_highest_saddle": "Nearest to the guest are 2 Al at 1.80 Å."}, "r2SCAN_as_relaxed_by_sites_in_the_supercell_eV": {"108": 0.56}, "structures": {"about": "The cells are the host's r²SCAN ones. The atoms are those within 4.5 Å of the guest, in Å from it, as r²SCAN relaxed them. The saddle needn't lie beside the lowest form.", "space_group": "Fm-3m (225)", "conventional_cell_ang": [[3.992, 0.0, 0.0], [0.0, 3.992, 0.0], [0.0, 0.0, 3.992]], "supercell_ang": [[0.0, 0.0, 11.975], [11.975, 0.0, 0.0], [0.0, 11.975, 0.0]], "lowest_form": ["F 0.00 0.00 0.00", "Al -1.15 -1.15 -1.16", "Al -1.15 1.16 1.15", "Al 1.16 -1.15 1.15", "Al 1.16 1.16 -1.15", "Al -3.00 0.99 -0.99", "Al -3.00 -0.99 0.99", "Al -0.99 -0.99 3.00", "Al -0.99 0.99 -3.00", "Al -0.99 -3.00 0.99", "Al -0.99 3.00 -0.99", "Al 0.99 -3.00 -0.99", "Al 0.99 -0.99 -3.00", "Al 0.99 0.99 3.00", "Al 0.99 3.00 0.99", "Al 3.00 -0.99 -0.99", "Al 3.00 0.99 0.99", "Al -3.05 -3.05 -1.01", "Al -3.05 1.01 3.05", "Al -3.05 -1.01 -3.05", "Al -3.05 3.05 1.01", "Al -1.01 -3.05 -3.05", "Al 1.02 -3.05 3.05", "Al -1.01 3.05 3.05", "Al 3.05 -3.05 1.01", "Al 3.05 -1.01 3.05", "Al 1.02 3.05 -3.05", "Al 3.05 1.01 -3.05", "Al 3.05 3.05 -1.01"], "highest_saddle": ["F 0.00 0.00 0.00", "Al 0.00 1.27 1.27", "Al 0.00 -1.27 -1.27", "Al -2.14 -1.08 1.08", "Al 2.14 -1.08 1.08", "Al -2.14 1.08 -1.08", "Al 2.14 1.08 -1.08", "Al 0.00 -1.00 3.01", "Al 0.00 -3.01 1.00", "Al 0.00 3.01 -1.00", "Al 0.00 1.00 -3.01", "Al -2.02 0.99 3.01", "Al 2.02 0.99 3.01", "Al -2.02 3.01 0.99", "Al 2.02 3.01 0.99", "Al -2.02 -3.01 -0.99", "Al 2.02 -3.01 -0.99", "Al -2.02 -0.99 -3.01", "Al 2.02 -0.99 -3.01", "Al -4.00 1.00 1.00", "Al 4.00 1.00 1.00", "Al -4.00 -1.00 -1.00", "Al 4.00 -1.00 -1.00", "Al 0.00 3.11 3.11", "Al 0.00 -3.11 -3.11"]}, "warnings_in_any_run_including_those_set_aside": {"cutoff_below_recommended": "The cutoff of 420 eV is below the recommended 500 eV."}, "run_times": ["a stretch of the search, which is many r²SCAN relaxations and elastic bands, in our DFT code (109 atoms): 3,031 s on 16 vCPUs (AMD EPYC).", "r²SCAN single point, at the higher cutoff and on the finer mesh, in our DFT code, 2 runs (109 atoms): 306 to 370 s each on 16 vCPUs (AMD EPYC)."]}